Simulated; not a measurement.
{"formula": "InRuO4", "space_group": "P2/c", "property": "refractive index and optical absorption", "method": {"name": "r²SCAN by independent particles, moved to HSE06's gap, without excitons, local fields, phonons or spin–orbit coupling", "program": "dft", "known_error": "We have no test on magnets, and in our tests on 54 other crystals with direct gaps over 1.2 eV, it missed the refractive index measured below the gap by 3% on average."}, "notes": ["Spin–orbit coupling, which is left out, may change the gap and this spectrum.", "The onsets share the error of HSE06's gap. In our one test on a magnet of a 4d or 5d metal HSE06's gap was about 2 eV wider than the measured one, and in 44 magnetic insulators of 3d metals it missed by 0.7 eV on average.", "Coordinates of k are in the reciprocal axes of the conventional cell.", "The remaining notes are on the crystal's structure and ground state.", "r²SCAN can choose the wrong magnetic order, or give one to a crystal that really has none."], "caution": "Some of these results are doubtful; see the notes after them.", "values": {"refractive_index_at_long_wavelengths": 2.61, "electronic_permittivity": 6.8, "refractive_index_at_589_nm": 2.96, "refractive_index_at_589_nm_by_polarisation": {"at 32° from a": 2.86, "along b": 2.96, "at 35° from c": 3.06}, "birefringence_at_long_wavelengths": 0.15, "birefringence_at_589_nm": 0.209, "abbe_number": null, "onset_of_direct_absorption_at_1_per_μm_eV": 2.3, "onset_above_band_gap_eV": 0.09, "onset_of_direct_absorption_at_10_per_μm_eV": 2.61, "direct_absorption_at_589_nm_per_μm": 0, "efficiency_of_an_ideal_solar_cell_0.5_μm_thick_by_direct_absorption_percent": 15.6}, "structure": {"cell": {"a": 4.688, "b": 5.74, "c": 5.197, "beta": 92.83}, "sites": [["In", "2e", 0, 0.1725, 0.25], ["Ru", "2f", 0.5, 0.6535, 0.25], ["O", "4g", 0.2465, 0.1241, 0.6017], ["O", "4g", 0.2838, 0.3986, 0.0581]], "relaxed_in": "r²SCAN", "starting_structure": "a calculated one from the Open Quantum Materials Database"}, "ground_state": {"method": "r²SCAN", "program": "dft", "energy_above_hull_meV_per_atom": 0, "magnetic_order": "antiferromagnetic"}, "notes_on_the_results": {"notes": ["Every transition is moved up by 1.31 eV, which makes the least direct gap 2.29 eV, as in HSE06. The band gap in HSE06 is 2.21 eV, and without phonons nothing is absorbed between the two.", "The transition across r²SCAN's least direct gap, at a point near k = (0.43, 0.48, −0.4), is weak: its Kane energy 2|p|²/m is 0.05 eV, as a mean over polarisations. No transition at that point up to 3.0 eV higher has a mean Kane energy of 1 eV.", "The polarisations' onsets lie close together: their spread, from where one reaches 1 per μm to where all do, is 0.06 eV.", "Up to 9 eV, the mean ε₂, smoothed, has peaks of 8.6 at 3.1 eV, 6.1 at 4.6 eV and 7.1 at 7.8 eV.", "The mean index rises by 0.5225 from 656 to 486 nm, for an Abbe number of 3.8, which doesn't count, since the crystal absorbs at or near those wavelengths.", "Sunlight (AM1.5G) offers 10.5 mA/cm² above the band gap of 2.21 eV, of which a film 500 nm thick on a mirror, with no reflection at its front, absorbs 8.9 by direct transitions. With only the radiative loss of a perfect absorber with that gap, a film's efficiency would be 15.6%. That is as uncertain as the absorption near the edge.", "The shift exceeds the gap that it corrects, so the strength of the absorption near the edge is uncertain. Where that absorption is strong, the index is uncertain too, even at long wavelengths. In a magnet one shift for all transitions is crude, and those within an ion's own shell, which colour many such crystals, are missing.", "The remaining notes are on the crystal's structure and ground state.", "Without a U, the gap in r²SCAN of a compound with moments on an open d shell can be several times too narrow.", "The ground state leaves out spin–orbit coupling, which is strong on Ru, and can change or remove the moments, and with them the order and any gap."]}, "run_times": {"this_property": ["HSE06 single point with band energies (12 atoms, 54 k-points, bands at 11 k-points, spin-polarised): 57 s on 16 vCPUs (AMD EPYC).", "r²SCAN single point with independent-particle optics, 2 runs (12 atoms, 280 k-points, spin-polarised): 38 s (1 k-point for the optics, 26 empty bands) and 3.7 min (43 empty bands) on 16 vCPUs (AMD EPYC).", "Together these used 84 vCPU-minutes."]}}